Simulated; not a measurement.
{"formula": "CaPu2I6", "space_group": "C2/m", "property": "band gap", "method": {"name": "HSE06, without phonons or spin–orbit coupling", "program": "dft", "known_error": "We have no test on such magnets, and in our tests on four magnetic dioxides of actinides HSE06 missed the measured gap by 0.3 eV on average."}, "notes": ["The least direct gap is taken within one spin.", "Whether the gap is direct is judged in the zone of the magnetic cell, which is twice as large as the crystal's primitive cell and folds its bands.", "HSE06 with spin–orbit coupling isn't set up here for magnets.", "Spin–orbit coupling, which is left out, splits a partly filled f shell, and may change this gap markedly.", "The remaining notes are on the crystal's structure and ground state.", "A partly filled 5f shell has several states in r²SCAN, and a calculation can end in one that is up to 0.1 eV per atom above the lowest, with another gap and another ranking of the magnetic orders. In our tests, r²SCAN's volumes for metals with moments on plutonium ran from 6% too small to 10% too large. In our tests, r²SCAN put plutonium's dihalides, Pu₂Cl₅ and Pu₂Br₅ 50 to 150 meV per atom below mixtures of the metal and the trihalide. That is doubtful, since a study of the phase diagram of Pu and PuCl₃ found no lower chloride (Los Alamos report LADC-5728).", "The ground state's moments on plutonium are the spins alone, without the orbital moments that spin–orbit coupling brings. The real moments on plutonium, and their order, may be quite different, and in many such metals they vanish.", "DFT can miss strong correlation in the 5f bands of plutonium, so the real states at the Fermi level may be quite different.", "Without a U, r²SCAN+rVV10 can turn an insulating oxide or halide with moments into a metal.", "r²SCAN+rVV10 can give a metal moments that are too large, or that the real one lacks, and can choose the wrong order."], "caution": "The crystal's structure or ground state is in some doubt; see the notes after the results.", "values": {"band_gap_eV": 0.82, "gap_type": "between opposite spins", "least_direct_gap_eV": 0.87, "band_gap_with_spin_orbit_eV": null}, "structure": {"cell": {"a": 16.273, "b": 4.402, "c": 10.472, "beta": 103.12}, "sites": [["Ca", "2a", 0, 0, 0], ["Pu", "4i", 0.3313, 0, 0.662], ["I", "4i", 0.0227, 0, 0.3051], ["I", "4i", 0.3122, 0, 0.3531], ["I", "4i", 0.3608, 0, 0.9766]], "relaxed_in": "r²SCAN+rVV10", "starting_structure": "a calculated one from the Alexandria database"}, "ground_state": {"method": "r²SCAN+rVV10", "program": "dft", "energy_above_hull_meV_per_atom": 33, "band_gap_eV": 0.0, "band_gap_with_spin_orbit_eV": 0.0, "magnetic_order": "ferrimagnetic", "kind_of_order_is_decided_in_this_method": false}, "notes_on_the_results": {"notes": ["The valence top is in the spin of the negative moments, and the conduction bottom in the other.", "The structure was relaxed as a metal's, since r²SCAN+rVV10 leaves it no gap.", "The remaining notes are on the crystal's structure and ground state.", "Its opposed Pu moments are equal, as in an antiferromagnet, and it counts as ferrimagnetic only because the cell that was calculated lacks the symmetry that relates their sites in the structure that is given.", "In its magnetic order, a distortion shifts atoms by up to 0.02 Å, which is averaged out in the structure that is given.", "Spin–orbit coupling takes the ground state's density of states at the Fermi level from 0.21 to 0.56 per eV per atom. So large a change may come from a sharp peak, and is then unreliable."]}, "run_times": {"this_property": ["HSE06 single point with band energies, 3 runs (18 atoms, 12 k-points, spin-polarised): from 22 min to 97 min (both of those: bands at 8 k-points) on 32 vCPUs (Intel Xeon), summing to 3.4 h.", "PBEsol+U single point, 2 runs (18 atoms, 5 k-points, spin-polarised): 94 s to 1.8 min each on 4 vCPUs (Intel Xeon).", "PBEsol+U search for the lowest filling of the orbitals (18 atoms, 5 k-points, spin-polarised, light settings): 1.9 min on 4 vCPUs (Intel Xeon).", "Together these used 109 vCPU-hours."]}}